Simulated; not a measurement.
{"formula": "AcTi4S8", "space_group": "R-3m", "property": "relaxed structure and formation energy", "method": {"name": "r²SCAN", "program": "dft", "known_error": "On compounds other than oxides and halides in our tests, it missed measured formation enthalpies by 0.06 eV per atom and volumes by 1.6% on average."}, "notes": ["A learned potential took the relaxation's first steps, and DFT finished it. No distortion of lower symmetry was looked for, except any that an order of spins or orbitals brings, so the crystal may be unstable against one.", "The values with spin–orbit coupling rest on a further run, with no atom moved and the spins started along c. All the others leave it out.", "The hull is built from a list of measured and predicted phases of these elements, in the same method. Most of those were relaxed by a learned potential and then loosely by DFT, which in a few left the potential's cell as it was.", "In our tests the cohesive energies of 22 transition metals missed by 0.4 eV per atom on average, and a compound carries its elements' errors in proportion.", "The states at the Fermi level are averaged over about 0.1 eV.", "A label such as Ti1 counts that element's sites, in the structure's order.", "The formation energy is relative to fcc Ac, ω-Ti (lower in r²SCAN than its usual form) and orthorhombic S₈.", "Our list of phases has no other structure of this formula, so none was compared.", "Actinium has no stable isotope, so this crystal is radioactive."], "caution": "Some of these results are doubtful; see the notes after them.", "values": {"formation_energy_eV_per_atom": -1.763, "energy_above_hull_meV_per_atom": 17, "cohesive_energy_eV_per_atom": 5.29, "band_gap_eV": 0.0, "states_at_fermi_level_per_eV_per_atom": 0.53, "unenhanced_sommerfeld_coefficient_mJ_per_K2_per_mol_of_atoms": 1.26, "density_g_per_cm3": 3.82, "volume_Å3_per_atom": 22.58, "magnetic_order": "ferrimagnetic", "kind_of_order_is_decided_in_this_method": false, "net_moment_μB_per_formula_unit": 0.09, "formation_energy_with_spin_orbit_eV_per_atom": -1.762, "band_gap_with_spin_orbit_eV": 0.0, "states_at_fermi_level_with_spin_orbit_per_eV_per_atom": 0.53, "dimensions_of_bonding": 3, "is_polar": false, "nearest_neighbours_Å": {"Ti–S": 2.43, "Ac–S": 2.93}, "neighbours": {"Ac": "6 S at 2.93 Å", "Ti1": "6 S at 2.43 Å [TiS₆ octahedron]", "Ti2": "6 S (2 at 2.44 and 4 at 2.47 Å) [TiS₆ octahedron]", "S1": "3 Ti at 2.44 Å", "S2": "3 Ti (1 at 2.43 and 2 at 2.47 Å) and 1 Ac at 2.93 Å"}, "shortest_distances_of_other_pairs_Å": {"Ti–Ti": 3.46}, "lowest_mixture_of_other_formulas": [{"formula": "Ti7S12", "space_group": "P-1", "share_of_atoms": 0.487, "formation_energy_eV_per_atom": -1.574, "structure_is_from": "the Materials Project"}, {"formula": "Ti2S3", "space_group": "Cc", "share_of_atoms": 0.321, "formation_energy_eV_per_atom": -1.641, "structure_is_by_analogy": true}, {"formula": "Ac2S3", "space_group": "Pnma", "share_of_atoms": 0.192, "formation_energy_eV_per_atom": -2.536, "structure_is_by_analogy": true}], "energy_above_that_mixture_meV_per_atom": 17}, "structure": {"cell": {"a": 6.912, "c": 21.284}, "sites": [["Ac", "3a", 0, 0, 0], ["Ti", "3b", 0, 0, 0.5], ["Ti", "9d", 0.5, 0, 0.5], ["S", "6c", 0, 0, 0.2324], ["S", "18h", 0.1636, 0.8364, 0.5675]], "relaxed_in": "r²SCAN", "before_relaxation": {"source": "a calculated one from the Alexandria database", "space_group": "R-3m", "cell": {"a": 6.896, "c": 21.356}, "sites": [["Ac", "3a", 0, 0, 0], ["Ti", "3b", 0, 0, 0.5], ["Ti", "9d", 0.5, 0, 0.5], ["S", "6c", 0, 0, 0.2327], ["S", "18h", 0.1634, 0.8366, 0.5681]]}}, "notes_on_the_results": {"notes": ["Through its 6 S, Ac shares edges with 6 Ti, and corners with 6 Ti. Through its 6 S, Ti1 shares edges with 6 Ti, and corners with 6 Ac. Through its 6 S, Ti2 shares edges with 2 Ac and 6 Ti.", "The magnetic order is undecided, since the lowest states are too close to rank with confidence. DFT often gives a metal weak moments that the real one lacks, so this one's may not be real."]}, "run_times": {"relaxation_and_ground_state": ["The learned potential PET-MAD, first guess at the structure, which DFT may not use (13 atoms): 20 s on 4 vCPUs (AMD EPYC).", "r²SCAN single point, 6 runs (13 atoms): from 5 s (100 k-points, light settings) to 19 s (100 k-points, spin-polarised, light settings) on 4 vCPUs (AMD EPYC), summing to 81 s.", "r²SCAN single point, 8 runs (spin-polarised): from 20 s (13 atoms, 100 k-points, light settings) to 37 min (26 atoms, 200 k-points) on 16 vCPUs (Intel Xeon), summing to 60 min.", "r²SCAN relaxation, with its SCF unconverged, 2 runs (13 atoms, 196 k-points, spin-polarised): 87 s each on 16 vCPUs (Intel Xeon).", "r²SCAN relaxation, 3 runs (13 atoms, 196 k-points): from 18 s (2 steps) to 8.0 min (spin-polarised, 5 steps) on 16 vCPUs (Intel Xeon), summing to 14 min.", "r²SCAN single point with band energies (13 atoms, 400 k-points, bands at 94 k-points, spin-polarised): 57 s on 16 vCPUs (Intel Xeon).", "r²SCAN single point with density of states (13 atoms, 108 k-points, 864-point k-mesh for the density of states, spin-polarised): 21 s on 16 vCPUs (AMD EPYC).", "r²SCAN+SOC single point with density of states (13 atoms, 108 k-points, 864-point k-mesh for the density of states): 2.5 min on 16 vCPUs (AMD EPYC).", "Together these used 22 vCPU-hours."]}}